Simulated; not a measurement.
{"formula": "Zr6RhPt", "space_group": "R-3", "property": "plasma frequency and Fermi velocity", "method": {"name": "r²SCAN", "program": "The DFT code and BoltzTraP2 26.3.1", "known_error": "In our tests on 28 metals, its plasma frequencies missed the measured ones by 13% in the median and were mostly too high, most of all in the magnets Fe and FeSn, at 1.7 and 2.6 times the measured."}, "notes": ["BoltzTraP2 interpolated the bands from 586 irreducible k-points. The sums over the Fermi surface are at 300 K, without spin–orbit coupling. The plasma frequency is Drude's, unscreened. All electrons are taken to have one mean free path λ, which isn't calculated. Correlations that make electrons heavier are left out."], "values": {"plasma_frequency_eV": 3.55, "rms_fermi_velocity_1e5_m_per_s": 2.92, "resistivity_times_mean_free_path_1e-16_ohm_m2": 12.2, "lowest_plasma_frequency_eV": 3.34, "highest_plasma_frequency_eV": 3.64, "resistivity_times_mean_free_path_along_best_axis_1e-16_ohm_m2": 11.8, "resistivity_times_mean_free_path_along_worst_axis_1e-16_ohm_m2": 13.2}, "structure": {"cell": {"a": 7.608, "c": 9.607}, "sites": [["Zr", "18f", 0.0009, 0.2565, 0.7485], ["Rh", "3a", 0, 0, 0], ["Pt", "3b", 0, 0, 0.5]], "relaxed_in": "r²SCAN", "starting_structure": "a calculated one from the Alexandria database"}, "ground_state": {"method": "r²SCAN", "program": "dft", "energy_above_hull_meV_per_atom": 74, "magnetic_order": "none"}, "notes_on_the_results": {"notes": ["The plasma frequency is 3.64 eV in the ab plane and 3.34 along c, with a root mean square of 3.55. On their own k-mesh, these sums have 1.14 states per eV and atom at the Fermi level.", "The resistivity times λ is 11.8 × 10⁻¹⁶ Ω m² in the ab plane and 13.2 along c, with a harmonic mean of 12.2."]}, "run_times": {"this_property": ["r²SCAN single point with band energies (8 atoms, 250 k-points, bands at 78 k-points): 34 s on 4 vCPUs (Intel Xeon).", "r²SCAN single point with band energies, 4 runs (8 atoms, 250 k-points): from 6 s (bands at 232 k-points) to 29 s (bands at 586 k-points) on 16 vCPUs, summing to 77 s.", "BoltzTraP2, band interpolation and Boltzmann transport, 3 runs (8 atoms, 8 bands): from 4 s (78 irreducible k-points) to 5 s (586 irreducible k-points) on 4 vCPUs (AMD EPYC), summing to 14 s.", "Together these used 24 vCPU-minutes."]}}